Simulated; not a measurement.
{"formula": "RaCr(PO4)2", "space_group": "C2/m", "property": "refractive index and optical absorption", "method": {"name": "r²SCAN+U by independent particles, moved to HSE06's gap, without excitons, local fields, phonons or spin–orbit coupling", "program": "dft", "known_error": "We have no test on magnets, and in our tests on 54 other crystals with direct gaps over 1.2 eV, it missed the refractive index measured below the gap by 3% on average."}, "notes": ["HSE06 can hold up moments and open a false gap in a compound that is really a metal, as many with one d electron or a mixed valence are.", "The onsets share the error of HSE06's gap. In our tests on 44 magnetic insulators of 3d metals, HSE06 missed the measured gap, mostly an edge of absorption, by 0.7 eV on average, and was usually too wide.", "Coordinates of k are in the reciprocal axes of the conventional cell.", "The remaining notes are on the crystal's structure and ground state.", "Nearly all the compounds of Ra from which the hull is built are copies of like elements' compounds, so a missing competing phase is likelier than usual.", "r²SCAN+U can choose the wrong magnetic order, or give one to a crystal that really has none."], "caution": "Some of these results are doubtful; see the notes after them.", "values": {"refractive_index_at_long_wavelengths": 1.99, "electronic_permittivity": 3.96, "refractive_index_at_589_nm": 1.99, "refractive_index_at_589_nm_by_polarisation": {"at 37° from a": 1.75, "at 43° from c": 2.11, "along b": 2.17}, "birefringence_at_long_wavelengths": 0.438, "birefringence_at_589_nm": 0.424, "abbe_number": null, "onset_of_direct_absorption_at_1_per_μm_eV": 1.9, "onset_above_band_gap_eV": 0.1, "onset_of_direct_absorption_at_10_per_μm_eV": 1.96, "direct_absorption_at_589_nm_per_μm": 8.3, "efficiency_of_an_ideal_solar_cell_0.5_μm_thick_by_direct_absorption_percent": 23.2}, "structure": {"cell": {"a": 8.027, "b": 5.182, "c": 7.932, "beta": 95.85}, "sites": [["Ra", "2a", 0, 0, 0], ["Cr", "2c", 0, 0, 0.5], ["P", "4i", 0.3731, 0, 0.6959], ["O", "4i", 0.2289, 0, 0.5507], ["O", "4i", 0.3192, 0, 0.8736], ["O", "8j", 0.0203, 0.2562, 0.3253]], "relaxed_in": "r²SCAN+U (U = 1 eV on Cr)", "starting_structure": "a guess, made by putting other elements into another crystal's structure, with its cell estimated from like compounds, by learned potentials and a fit to DFT's volumes"}, "ground_state": {"method": "r²SCAN+U", "program": "dft", "energy_above_hull_meV_per_atom": 5, "magnetic_order": "ferromagnetic", "kind_of_order_is_decided_in_this_method": false}, "notes_on_the_results": {"notes": ["Every transition is moved up by 1.59 eV, which makes the least direct gap 1.90 eV, as in HSE06. The band gap in HSE06 is 1.80 eV, and without phonons nothing is absorbed between the two.", "The transition across r²SCAN+U's least direct gap, at a point near k = (0, 0.25, 0.47), is weak: its Kane energy 2|p|²/m is 0.07 eV, as a mean over polarisations. No transition at that point up to 3.0 eV higher has a mean Kane energy of 1 eV. But absorption is strong just above that gap, so the transition across the least direct gap doesn't describe the edge.", "Some polarisation reaches 1 per μm at 1.90 eV, and at 2.21 eV all of them do, a spread of 0.30 eV. The first polarisation lies at 7° from a and the last perpendicular to the ab plane, 84° apart.", "Up to 9 eV, the mean ε₂, smoothed by 0.1 eV, has 6 peaks, of which the lowest in energy and the most prominent are 1.9 at 2.0 eV, 2.6 at 2.6 eV, 2.3 at 6.0 eV and 2.4 at 7.1 eV.", "Light of 589 nm lies above the direct gap, so the index there is the real part of a complex one, which we haven't tested and which can change fast with the wavelength. The mean index doesn't rise from 656 nm to 486, where it is 2.57 and 2.11, so it has no Abbe number.", "Sunlight (AM1.5G) offers 19.6 mA/cm² above the band gap of 1.80 eV, of which a film 500 nm thick on a mirror, with no reflection at its front, absorbs 16.8 by direct transitions. With only the radiative loss of a perfect absorber with that gap, a film's efficiency would be 23.2%. That is as uncertain as the absorption near the edge.", "The shift exceeds the gap that it corrects, so the strength of the absorption near the edge is uncertain. Where that absorption is strong, the index is uncertain too, even at long wavelengths. In a magnet one shift for all transitions is crude, and those within an ion's own shell, which colour many such crystals, are missing.", "The remaining notes are on the crystal's structure and ground state.", "The magnetic order is undecided, since the lowest states are too close to rank with confidence.", "The gap depends on the order: in r²SCAN+U and on the same k-points, another state, with opposed spins and no net moment, has a gap that is 0.08 eV wider.", "In our tests on oxides of tetravalent or pentavalent Cr, so narrow a gap in r²SCAN with a U was typically a quarter of HSE06's. So it may be several times too narrow, though the only one that we could set against measurement was too wide."]}, "run_times": {"this_property": ["HSE06 single point with band energies (12 atoms, 48 k-points, bands at 4 k-points, spin-polarised): 52 s on 16 vCPUs (Intel Xeon).", "r²SCAN+U single point with independent-particle optics, 2 runs (12 atoms, 256 k-points, spin-polarised): 38 s (1 k-point for the optics, 25 empty bands) and 6.0 min (46 empty bands, k·p interpolation between the k-points) on 16 vCPUs (Intel Xeon).", "Together these used 2.0 vCPU-hours."]}}